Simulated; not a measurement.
{"formula": "Ni2TiAl", "space_group": "Fm-3m", "property": "surface energy and work function", "of": {"face": "(1 1 0)", "termination": "Ni2TiAl, with Ni2TiAl at 2.07 Å beneath it as cut"}, "method": {"name": "r²SCAN on a slab", "program": "dft", "known_error": "In our r²SCAN tests, work functions were 0.2 eV too low on average and up to 0.7 (37 faces of 16 crystals), and five elements' mean surface energies within 21% of measurement; compounds' are untested."}, "notes": ["The slab has no spin, so any moment that Ni would take up at the face is left out.", "The surface stress is rough: in our test on one face of a metal, it went from 0.8 to 1.9 N/m with the mesh and the thickness.", "The cut breaks 16.5 Ni–Al (2.53 Å), 16.5 Ni–Ni (2.92 Å), 16.5 Ni–Ti (2.53 Å) and 16.5 Ti–Al (2.92 Å) bonds per nm², for the two new faces together.", "The slab is bare and stoichiometric. A learned potential (PET-OMat) chose its cut and starting positions, from which r²SCAN relaxed it. A reconstruction may have been missed, and no other thickness was tried."], "values": {"surface_energy_J_per_m2": 1.98, "work_function_eV": 4.32, "tensile_surface_stress_averaged_over_directions_N_per_m": 2.8, "outer_atoms_move_out_from_slab_middle_A": {"Ni": -0.15, "Ti": 0.05, "Al": 0.01}}, "structure": {"cell": {"a": 5.847}, "sites": [["Ni", "8c", 0.25, 0.25, 0.25], ["Ti", "4a", 0, 0, 0], ["Al", "4b", 0.5, 0.5, 0.5]], "relaxed_in": "r²SCAN", "starting_structure": "a calculated one from the Materials Project", "slab": {"atoms": 28, "thickness_A": 14.5, "surface_cell": {"a": 4.13, "b": 5.85, "gamma": 90.0}}}, "ground_state": {"method": "r²SCAN", "program": "dft", "energy_above_hull_meV_per_atom": 0, "magnetic_order": "none"}, "run_times": {"this_property": ["The learned potential PET-OMat, first guess at the structure, which DFT may not use (4 atoms): 7 s on 4 vCPUs (Intel Xeon).", "The learned potential PET-OMat, screening and relaxations of candidate slabs, 3 runs (at most 112 atoms): from 28 s (1 face) to 50 s (7 faces) on 16 vCPUs, summing to 1.8 min.", "r²SCAN relaxation in a fixed cell (28 atoms, 63 k-points, cell with vacuum, 5 steps): 56 s on 4 vCPUs (AMD EPYC 9R45).", "r²SCAN relaxation in a fixed cell, 3 runs (cell with vacuum): from 15 s (20 atoms, 81 k-points, 4 steps) to 1.7 min (40 atoms, 54 k-points, 5 steps) on 16 vCPUs (AMD EPYC), summing to 2.3 min.", "r²SCAN single point, 4 runs: from 25 s (4 atoms, 3,920 k-points) to 3.1 min (28 atoms, 140 k-points, cell with vacuum) on 4 vCPUs, summing to 4.7 min.", "r²SCAN single point, 4 runs: from 17 s (20 atoms, 196 k-points, cell with vacuum) to 2.3 min (40 atoms, 112 k-points, cell with vacuum) on 16 vCPUs (AMD EPYC), summing to 3.5 min.", "Together these used 2.4 vCPU-hours.", "These runs were for 4 cuts of its faces together."]}}